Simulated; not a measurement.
{"formula": "Ta0.25Y0.75B2", "space_group": "P6/mmm", "property": "random alloy", "of": {"alloy": "Ta1-xYxB2", "x": 0.75}, "method": {"name": "r²SCAN on a special quasirandom cell of 60 atoms, at 0 K and without the entropy of mixing", "program": "The DFT code, and icet 4.0 for the arrangement", "known_error": "We have no test on such alloys, and in our tests on eight alloys of two metals, the mixing energy missed the measured or fitted one by 17 meV per atom on average, and by 48 in Cu–Au."}, "notes": ["Neither end member was found to have moments, and the cell was calculated without spin.", "The distances are means over each shared site's 12 nearest atoms.", "Our list of phases has no other structure of this formula, so none was compared."], "values": {"mixing_energy_meV_per_atom": -25.8, "interaction_parameter_eV_per_shared_site": -0.412, "formation_energy_eV_per_atom": -0.668, "density_g_per_cm3": 6.61, "volume_Å3_per_atom": 11.18, "volume_above_vegards_law_percent": -1.4, "mean_nearest_neighbour_distances_Å": {"Ta–B": 2.59, "Y–B": 2.65}}, "structure": {"cell": {"a": 3.229, "c": 3.717}, "sites": [[{"Ta": 0.25, "Y": 0.75}, "1a", 0, 0, 0], ["B", "2d", "1/3", "2/3", 0.5]], "relaxed_in": "r²SCAN", "starting_structure": "one between the relaxed TaB2 and YB2, both begun in the structure of TaB2, which is a measured one from the Crystallography Open Database"}, "ground_state": {"method": "r²SCAN", "program": "dft", "energy_above_hull_meV_per_atom": 41}, "notes_on_the_results": {"notes": ["Among measured and predicted phases the hull is of YB2 (P6/mmm) and YTaB4 (P6/mmm), and lies 67 meV per atom below the end members in this structure, from which the mixing energy is taken.", "The mixing energy takes the end members on the cell's own k-points, and would be −25.6 meV per atom with them on their usual meshes. In our tests on small cells of metals, the k-points left errors of up to 4 meV per atom in the mixing energy.", "The structure is the supercell's average, in TaB2's symmetry, and the atoms lie up to 0.14 Å from its sites. A learned potential took the relaxation's first steps, and DFT finished it.", "The formation energy is relative to bcc Ta, hcp Y (ferromagnetic in r²SCAN, unlike the real metal; the moments lower it by about 40 meV per atom) and α-rhombohedral B."]}, "run_times": {"this_property": ["r²SCAN single point, 10 runs (3 atoms): from 3 s (448 k-points, spin-polarised) to 33 s (3,000 k-points) on 4 vCPUs, summing to 94 s.", "r²SCAN single point (60 atoms, 150 k-points): 2.4 min on 16 vCPUs (AMD EPYC).", "r²SCAN relaxation, 3 runs (3 atoms): from 4 s (1,584 k-points, 5 steps) to 13 s (6,800 k-points, 4 steps) on 4 vCPUs, summing to 25 s.", "r²SCAN relaxation (3 atoms, 8,820 k-points, 6 steps): 3 s on one H100 GPU.", "r²SCAN relaxation (60 atoms, 4×4×4 k-mesh, 5 steps): 1.7 min on 16 vCPUs (AMD EPYC).", "r²SCAN single point with band energies, 2 runs (3 atoms): 5 s (2,028 k-points, bands at 540 k-points) and 7 s (1,440 k-points, bands at 414 k-points) on 4 vCPUs.", "r²SCAN single point with density of states (3 atoms, 6,137 k-points): 4 s on 4 vCPUs (AMD EPYC 9R05).", "r²SCAN+SOC single point with density of states (3 atoms, 6,137 k-points): 3 s on one H100 GPU.", "The learned potential PET-MAD, first guess at the structure, which DFT may not use (3 atoms): 9 s on 4 vCPUs (Intel Xeon).", "The learned potential PET-MAD, relaxations of the shaken end members, with the choice of their supercell (60 atoms): 20 s on 4 vCPUs (Intel Xeon).", "icet and the learned potential PET-MAD, search for a special quasirandom structure, and its relaxation to start DFT from (60 atoms): 20 s on 4 vCPUs (Intel Xeon).", "Together these used 77 vCPU-minutes and 6 s of an H100.", "Of these, the runs added for a random alloy's supercell (methods run: r²SCAN, a learned potential) used 76 vCPU-minutes and 3 s of an H100.", "A calculation may also rest on runs that weren't added for it.", "Its runs, timed or not, include those on its pure end members."]}}